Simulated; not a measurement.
{"formula": "CuMnIrO6", "space_group": "P-1", "property": "magnetic ground state among collinear orders", "method": {"name": "r²SCAN+U (U = 3 eV on Cu and 1.7 eV on Mn)", "program": "dft", "known_error": "On oxides and halides with a U in our tests, it told rightly whether a magnet has a net moment or is an antiferromagnet in 158 of 184, missed measured ordered moments by 0.3 μB on average, and gave an order to 10 of 11 that really have none. Its competing phases and elements may have used any of our builds. Put on one zero, their energies agreed within 0.13 meV per atom in nine of ten, but about one magnetic run in fifty ended in another state."}, "notes": ["The moments are spins alone, and a site's is that within a sphere whose radius is about 0.4 of its atom's shortest bond. That holds only a third to three quarters of a 4d or 5d ion's spin.", "A label such as Cu2 counts that element's sites, in the structure's order.", "The values with spin–orbit coupling rest on a further run, with no atom moved and the spins started along c. All the others leave it out.", "With spin–orbit coupling a gap in r²SCAN+U is usually too narrow, so it needn't be nearer the real one than the gap without.", "The magnetic orders were compared without spin–orbit coupling, which is strong on Ir, and can change which is lowest.", "Where Cu is beyond divalent, the gap and the moments can be false: r²SCAN with a U gave both to LaCuO₃, whose films are paramagnetic metals (Wang et al., arXiv:2504.07369, 2025).", "With a U, an order of the d orbitals can distort a crystal far more than it really does."], "caution": "Some of these results are doubtful; see the notes after them.", "values": {"magnetic_order": "antiferromagnetic", "kind_of_order_is_decided_in_this_method": true, "net_moment_μB_per_formula_unit": 0.0, "site_moments_μB": {"Cu2": [0.67, -0.67], "Cu1": [0.68, -0.68], "Mn": [2.55, -2.55], "Ir": [0.94, -0.94], "O2": [0.08, -0.08], "O4": [0.15, -0.15], "O5": [0.23, -0.23], "O6": [0.26, -0.26], "O3": [0.14, -0.14], "O1": [0.1, -0.1]}, "with_spin_orbit": {"sizes_of_spin_moments_μB": {"Cu": 0.67, "Mn": 2.55, "Ir": 0.87, "O": {"from": 0.07, "to": 0.25}}}, "without_it_on_the_same_k_points": {"sizes_of_spin_moments_μB": {"Cu": 0.68, "Mn": 2.55, "Ir": 0.94, "O": {"from": 0.08, "to": 0.26}}}, "list_of_orders": [{"order": "the ground state's order (spins opposed in all of the Ir–Mn pairs at 2.82 Å, half at 2.89 Å, half of the Cu–Ir pairs at 3.50 Å, half of the Cu–Mn pairs at 3.52 Å and all at 3.54 Å)", "energy_meV_per_magnetic_atom": -72}, {"order": "spins opposed in all of the Ir–Mn pairs at 2.82 Å, half at 2.89 Å, 3/4 of the Cu–Ir pairs at 3.50 Å, 1/4 of the Cu–Mn pairs at 3.52 Å and 3/4 at 3.54 Å", "energy_meV_per_magnetic_atom": -72}, {"order": "spins opposed in all of the Ir–Mn pairs at 2.82 Å, half at 2.89 Å, all of the Cu–Ir pairs at 3.50 Å, none of the Cu–Mn pairs at 3.52 Å and half at 3.54 Å", "energy_meV_per_magnetic_atom": -69}, {"order": "Cu and Mn opposed to Ir (spins opposed in all of the Ir–Mn pairs at 2.82 Å, all at 2.89 Å, all of the Cu–Ir pairs at 3.50 Å, none of the Cu–Mn pairs at 3.52 Å and none at 3.54 Å)", "energy_meV_per_magnetic_atom": -57}, {"order": "Cu opposed to Mn and Ir (spins opposed in none of the Ir–Mn pairs at 2.82 Å, none at 2.89 Å, all of the Cu–Ir pairs at 3.50 Å, all of the Cu–Mn pairs at 3.52 Å and all at 3.54 Å)", "energy_meV_per_magnetic_atom": -48}, {"order": "Cu and Ir opposed to Mn (spins opposed in all of the Ir–Mn pairs at 2.82 Å, all at 2.89 Å, none of the Cu–Ir pairs at 3.50 Å, all of the Cu–Mn pairs at 3.52 Å and all at 3.54 Å)", "energy_meV_per_magnetic_atom": -31}, {"order": "parallel spins", "energy_meV_per_magnetic_atom": 0}]}, "structure": {"cell": {"a": 4.903, "b": 4.91, "c": 8.828, "alpha": 93.15, "beta": 92.55, "gamma": 117.65}, "sites": [["Cu", "1a", 0, 0, 0], ["Cu", "1b", 0, 0, 0.5], ["Mn", "2i", 0.3292, 0.6697, 0.2497], ["Ir", "2i", 0.3345, 0.6673, 0.7489], ["O", "2i", 0.008, 0.6605, 0.8678], ["O", "2i", 0.0152, 0.6649, 0.3708], ["O", "2i", 0.3327, 0.9812, 0.1318], ["O", "2i", 0.3412, 0.9929, 0.6327], ["O", "2i", 0.3719, 0.382, 0.3656], ["O", "2i", 0.3826, 0.3773, 0.8652]], "relaxed_in": "r²SCAN+U (U = 3 eV on Cu and 1.7 eV on Mn)", "starting_structure": "a calculated one from the Alexandria database"}, "ground_state": {"method": "r²SCAN+U", "program": "dft", "energy_above_hull_meV_per_atom": 65}, "notes_on_the_results": {"notes": ["By their coarse meshes of k-points, the list's energies can be several meV off.", "The crystal's structure is within 0.1 Å of space group C2/c.", "The crystal's relaxation began in space group P-31c with 18 atoms in the primitive cell, and didn't keep that symmetry.", "Spins are opposed in all of the Ir–Mn pairs at 2.83 Å and in half at 2.89 Å. The spins form alternating (1 −2 0) layers, 2.4 Å apart.", "This is the lowest state found from 33 collinear starts. The list's distances and energies, per Cu or Mn or Ir atom, are from rougher runs with fewer k-points, on the structure relaxed from parallel spins. With the two compared states relaxed and with the full k-points, this state lies 80 meV per Cu or Mn or Ir atom below parallel spins. The list leaves out further states, from −66 up. In the list, the states at −57, −48 and 0 are metals.", "The electrons with a U may settle in several states, and this is the lowest that a search found in this cell. The orbitals with a U have less symmetry than the starting structure, and the atoms were free to follow. A run that starts from free atoms' orbitals, with high parallel spins, ends instead in a metal. That lies 6 meV per atom above the lowest state that a search of the orbitals finds, with both on a starting guess that a learned potential had relaxed and DFT hadn't.", "The ground state's band edges weren't searched for again with spin–orbit coupling, so its gap with that may be too wide.", "The crystal has moments on Ir, which has no U, and in our tests on such compounds the gap in r²SCAN+U was typically a third of HSE06's."]}}